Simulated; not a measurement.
{"material": "amorphous Ge₂₁In₁₉Te₆₀", "family": "selector and phase-change alloys", "design": {"base": "Te", "second": "In", "second_percent": 19, "third": "Ge", "third_percent": 21, "fourth": null, "fourth_percent": 0}, "nominal_atomic_percent": {"Ge": 21.0, "In": 19.0, "Te": 60.0}, "method": "One cell of this glass, which learned potentials quenched from the melt and DFT then relaxed. One cell's values scatter about the glass's. The melts were cooled under a load, which was chosen to bring six trial glasses near their measured densities. So fast a quench leaves more disorder than a real glass has, and the composition may really crystallise or unmix. VASP then calculated the cells in r²SCAN+rVV10 at one k-point, without spin. A cell counts as relaxed if no force is over 0.15 eV/Å. A learned potential proposes how the ions follow a strain or a field, and directions in which it slides are pinned. That can leave one cell's modulus a fifth too high. The moduli are Voigt's averages, an upper bound. Neighbours are counted within 0.4 Å of the sum of their covalent radii but not across four-membered rings, and their means are over the atoms. The mean bond length averages each kind of bond's median. The formation energy is from the elements' crystals and molecules, whose runs had their own cutoff and k-meshes, with no correction. The electrons' responses are plain r²SCAN's. The spectrum is of independent electrons on a finer mesh, with the empty bands raised by HSE06's shift. Tauc's line is fitted where α is 100,000 to 400,000 per cm. The index is at 1550 nm, from that spectrum alone. The index leaves out the defects' absorption, below the Tauc gap or under 0.25 eV in r²SCAN. A nearly gapless cell's index can be a fifth from the others'.", "check_against_measurements": {"summary": "Against measurements on chalcogenide films and glasses, this method's mean error, and its root-mean-square error in a change, were: density 3% low and 4% (32 cases, and 1 with no value); Young's modulus 14% low and 20% (32 cases); index 7% high and 11% (18 cases); dielectric constant κ 4% high and 24% (8 cases, and 2 with no value); Tauc gap 22% low and 29% (27 cases). Over amorphous materials of all sorts, they were 1% high and 2% for 50 bond lengths, and 1% high and 13% for 53 coordination numbers. Between like materials the Tauc gap did no better than predicting no change. There were too few cases to judge dielectric constant κ. No formation energy or thermal conductivity was compared.", "properties": {"density": {"bar": "met", "least_change_taken_as_resolved": "10%"}, "Young's modulus": {"bar": "missed, with an error in a change of 20%, against a bar of 13% and 44% for predicting no change", "least_change_taken_as_resolved": "22%"}, "refractive index": {"bar": "missed, with an error in a change of 11%, against a bar of 3.5% and 22% for predicting no change", "least_change_taken_as_resolved": "13%"}, "mean bond length": {"bar": "missed, with an error in a change of 2.7% among films, against a bar of 2% and 22% for predicting no change", "least_change_taken_as_resolved": "4%"}, "mean coordination number": {"bar": "missed, with an error in a change of 13% (15% among films), against a bar of 10% and 69% for predicting no change", "least_change_taken_as_resolved": "17%"}}, "failed": {"Tauc gap, between like materials": "an error in a change of 29%, against a bar of 9% and 24% for predicting no change"}}, "atoms_in_the_cell": {"Ge": 21, "In": 20, "Te": 61}, "density_g_per_cm3": 5.581, "youngs_modulus_gpa": 25.708, "mean_coordination": 3.137, "mean_bond_length_angstrom": 2.777, "formation_energy_ev_per_atom": -0.138, "bulk_modulus_gpa": 19.442, "shear_modulus_gpa": 10.045, "failures": [], "structure_from_the_learned_potential": {"cubic_cell_side_angstrom": 14.976, "positions_angstrom": {"Ge": [[1.251, 10.15, 9.481], [12.543, 2.421, 8.889], [6.892, 4.843, 8.581], [3.738, 4.135, 0.188], [9.246, 5.68, 2.189], [7.235, 9.337, 14.773], [11.129, 8.667, 3.852], [10.132, 13.967, 8.978], [3.745, 10.69, 3.609], [8.811, 7.576, 13.814], [12.888, 8.717, 12.749], [9.191, 7.01, 11.427], [14.751, 12.877, 14.862], [1.28, 1.269, 9.515], [7.886, 12.952, 8.77], [13.02, 11.514, 3.071], [14.929, 10.063, 11.685], [11.879, 5.171, 6.138], [7.325, 13.551, 13.583], [8.294, 3.628, 5.239], [5.488, 6.724, 12.277]], "In": [[9.361, 3.394, 13.808], [9.923, 11.597, 5.729], [1.683, 6.607, 13.418], [1.086, 4.905, 2.794], [3.408, 4.997, 9.376], [6.583, 8.917, 4.054], [5.508, 1.587, 8.577], [9.611, 11.078, 11.715], [13.874, 1.779, 0.056], [0.496, 3.81, 6.595], [3.992, 8.14, 6.567], [1.256, 0.354, 2.818], [9.039, 0.367, 6.089], [0.604, 11.734, 5.666], [11.514, 0.325, 12.731], [12.346, 4.921, 13.109], [4.369, 14.808, 0.654], [2.856, 13.028, 11.813], [13.113, 8.982, 7.023], [0.577, 9.325, 0.986]], "Te": [[14.255, 9.494, 4.412], [9.511, 4.851, 7.195], [13.547, 2.234, 12.214], [12.875, 2.717, 6.187], [3.858, 14.489, 3.338], [9.01, 11.409, 14.411], [8.837, 1.015, 12.528], [6.523, 9.27, 6.799], [7.326, 7.286, 9.617], [1.874, 9.519, 13.396], [6.143, 14.326, 10.062], [14.175, 11.388, 8.215], [0.682, 6.17, 5.224], [14.164, 13.736, 4.167], [1.724, 3.775, 13.594], [7.621, 5.385, 14.692], [10.266, 8.952, 6.481], [11.549, 13.632, 6.806], [12.393, 14.291, 0.248], [2.742, 0.853, 11.584], [7.036, 5.193, 3.696], [11.235, 7.306, 14.693], [4.572, 12.523, 14.013], [1.455, 8.123, 7.793], [5.46, 2.25, 14.407], [7.442, 14.333, 1.253], [11.881, 6.005, 3.717], [14.064, 0.132, 8.695], [1.869, 11.518, 2.059], [3.828, 8.029, 3.679], [9.814, 1.972, 3.841], [6.448, 1.873, 5.936], [5.758, 9.383, 12.563], [13.012, 10.512, 0.627], [11.594, 3.601, 0.535], [14.907, 6.629, 0.923], [10.24, 4.643, 11.177], [7.424, 12.89, 6.165], [14.178, 6.572, 11.73], [11.07, 8.813, 10.719], [7.458, 2.128, 1.628], [10.465, 12.034, 3.068], [2.357, 2.052, 5.476], [3.4, 11.614, 9.478], [14.377, 2.576, 2.781], [5.486, 3.52, 10.593], [12.982, 6.396, 8.158], [1.413, 0.27, 14.951], [8.821, 8.361, 2.447], [3.347, 11.642, 6.013], [7.365, 10.808, 10.107], [14.964, 12.712, 12.107], [11.583, 13.025, 10.925], [6.075, 11.401, 2.782], [4.283, 6.678, 14.877], [9.839, 1.574, 8.706], [4.667, 5.306, 6.923], [2.973, 0.466, 7.645], [0.795, 3.864, 9.43], [3.241, 7.272, 10.867], [3.603, 3.782, 2.735]]}}, "structure_relaxed_by_dft": {"cubic_cell_side_angstrom": 15.114, "positions_angstrom": {"Ge": [[1.224, 10.326, 9.611], [12.686, 2.48, 8.938], [6.862, 5.002, 8.536], [3.733, 4.186, 0.147], [9.315, 5.709, 2.208], [7.332, 9.414, 14.977], [11.295, 8.679, 3.971], [10.254, 14.106, 9.072], [3.771, 10.813, 3.551], [8.875, 7.655, 13.929], [12.973, 8.817, 12.991], [9.271, 7.031, 11.553], [14.935, 13.034, 15.031], [1.308, 1.275, 9.638], [7.972, 13.13, 8.888], [13.144, 11.615, 3.065], [15.023, 10.139, 11.808], [11.878, 5.15, 6.226], [7.466, 13.619, 13.626], [8.294, 3.645, 5.23], [5.578, 6.762, 12.35]], "In": [[9.399, 3.371, 14.061], [10.072, 11.646, 5.848], [1.732, 6.706, 13.484], [1.039, 4.955, 2.821], [3.41, 5.1, 9.423], [6.646, 8.936, 4.07], [5.493, 1.629, 8.559], [9.728, 11.155, 11.824], [14.004, 1.795, 0.048], [0.437, 3.846, 6.664], [3.928, 8.436, 6.572], [1.33, 0.444, 2.938], [9.187, 0.377, 6.146], [0.551, 11.8, 5.74], [11.656, 0.298, 12.848], [12.422, 5.011, 13.279], [4.434, 14.888, 0.645], [2.853, 13.159, 11.931], [13.438, 8.921, 7.152], [0.622, 9.449, 0.989]], "Te": [[14.334, 9.584, 4.423], [9.463, 4.835, 7.255], [13.67, 2.248, 12.324], [12.975, 2.715, 6.213], [3.943, 14.586, 3.36], [9.151, 11.47, 14.531], [8.968, 1.006, 12.635], [6.602, 9.266, 6.822], [7.409, 7.353, 9.742], [1.875, 9.608, 13.515], [6.168, 14.53, 10.068], [14.27, 11.495, 8.287], [0.839, 6.193, 5.313], [14.325, 13.837, 4.21], [1.767, 3.861, 13.619], [7.703, 5.462, 14.908], [10.494, 8.997, 6.604], [11.653, 13.767, 6.877], [12.52, 14.428, 0.258], [2.9, 0.854, 11.634], [7.032, 5.198, 3.657], [11.306, 7.381, 14.822], [4.651, 12.647, 14.068], [1.397, 8.262, 7.928], [5.461, 2.269, 14.493], [7.512, 14.472, 1.184], [12.079, 6.062, 3.838], [14.196, 0.172, 8.829], [1.89, 11.714, 2.032], [3.829, 8.138, 3.669], [9.84, 1.995, 3.868], [6.516, 1.819, 5.934], [5.785, 9.416, 12.773], [13.17, 10.617, 0.593], [11.701, 3.608, 0.56], [15.084, 6.727, 0.922], [10.3, 4.636, 11.388], [7.596, 13.015, 6.25], [14.291, 6.675, 11.894], [11.198, 8.877, 10.894], [7.42, 2.122, 1.528], [10.577, 12.034, 3.155], [2.347, 2.097, 5.541], [3.366, 11.802, 9.538], [14.476, 2.604, 2.788], [5.522, 3.592, 10.559], [13.006, 6.315, 8.288], [1.454, 0.296, 0.061], [8.957, 8.416, 2.513], [3.337, 11.676, 6.006], [7.399, 11.054, 10.332], [0.015, 12.826, 12.264], [11.7, 13.145, 11.025], [6.157, 11.419, 2.759], [4.356, 6.716, 14.979], [9.964, 1.585, 8.799], [4.619, 5.517, 6.95], [2.938, 0.461, 7.69], [0.815, 3.868, 9.507], [3.319, 7.383, 10.934], [3.535, 3.702, 2.673]]}}, "run_times": ["melt and quench on a learned NEP in LAMMPS, and an anneal on PET-MAD-S 1.6, 6 runs (98 to 102 atoms): 1,149 to 1,501 s each on 4 vCPUs (AMD EPYC).", "r²SCAN+rVV10 relaxation in VASP, 6 runs (98 to 102 atoms): 688 to 1,248 s each on 16 vCPUs (AMD EPYC).", "r²SCAN response to a field in VASP, 4 runs (98 to 102 atoms): 1,541 to 4,514 s each on 16 vCPUs (AMD EPYC, Intel Xeon).", "r²SCAN+rVV10 force constants in VASP, 4 runs (98 to 102 atoms): 732 to 1,401 s each on 16 vCPUs (AMD EPYC).", "r²SCAN+rVV10 elastic constants in VASP, 6 runs (98 to 102 atoms): 942 to 1,677 s each on 16 vCPUs (AMD EPYC, Intel Xeon).", "HSE06 levels in VASP, 4 runs (98 to 102 atoms): 149 to 462 s each on 16 vCPUs (AMD EPYC, Intel Xeon).", "r²SCAN optical spectrum in VASP, 4 runs (98 to 102 atoms): 541 to 654 s each on 16 vCPUs (AMD EPYC)."]}